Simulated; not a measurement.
{"formula": "CuGaTe2", "space_group": "I-42d", "property": "the elastic constants, and the bulk, shear and Young's moduli", "method": {"name": "small strains, starting from the crystal as relaxed in LDA", "program": "our DFT code", "run_in": "LDA", "as_run": ["Our DFT code strained the relaxed crystal, in LDA."], "in_general": "The cell is strained slightly along each independent direction, its atoms are relaxed, and the elastic constants are read from the stresses, in the ground state's own method and magnetic order. The moduli are Hill's means for a dense polycrystal at 0 K. They say how a perfect crystal gives at first, and nothing of when it yields or breaks. Our DFT code, VASP or ABINIT gives the forces and stresses, and our own scripts fit the constants to them. Outside our DFT code they also relax the atoms, and they correct VASP's stress for its cutoff."}, "notes": ["Our DFT code strained the relaxed crystal, in LDA."], "values": {"bulk_modulus_in_GPa": 62, "shear_modulus_in_GPa": 29, "Young's_modulus_in_GPa": 75}, "structure": {"cell": {"a": 5.92, "c": 11.827}, "sites": [["Cu", "4a", 0, 0, 0], ["Ga", "4b", 0, 0, 0.5], ["Te", "8d", 0.2348, 0.25, 0.125]], "relaxed_in": "LDA", "starting_structure": "a calculated one from the Materials Project"}, "notes_on_the_results": {"notes": ["Elastic constants in GPa (atoms relaxed under strains of about 1%, x along a and y in the plane of a and b): C₁₁ = 86.8, C₁₂ = 49.8, C₁₃ = 49.2, C₃₃ = 86.1, C₄₄ = 38.7, C₆₆ = 39.4.", "A polycrystal, by Hill's mean: bulk modulus 61.8 GPa, shear modulus 28.9 GPa, Young's modulus 75.1 GPa, Poisson's ratio 0.30."]}, "run_times": {"this_calculation": ["Our DFT code, LDA relaxation in a fixed cell for the elastic constants, 4 runs (8 atoms, 12×12×12 k-mesh, 5 steps): 66 s to 5.1 min each on 16 vCPUs, summing to 9.7 min."]}}